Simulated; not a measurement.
{"formula": "Y2Ni3AlSi4", "space_group": "P-4m2", "property": "optical response and colour of a metal", "method": {"name": "r²SCAN", "program": "dft", "known_error": "In our tests on 21 metals, its reflectance near 633 nm missed the measured one by 4 percentage points in the median, but by 19 to 28 in copper, TiN and AuAl₂, and in an earlier test by 38 in VN."}, "notes": ["The spectrum is that of independent particles, without local fields or spin–orbit coupling. The free electrons' damping isn't calculated, but taken as 0.1 eV. The transitions between bands are smeared by 0.1 eV, and their lifetimes, which would smooth peaks and dips, are left out.", "A reflectance is a flat surface's at normal incidence, and the colour is that of its mirror reflection in daylight. They and ε are means over polarisations. The film is free-standing and has that mean ε, and the sunlight is AM1.5G. The sphere is far smaller than the wavelength, and a value for a range is a mean over photon energy. The dip is the lowest clear local minimum from 390 to 750 nm, and its place is only rough.", "The lowest plasmon is taken as the first energy at which ε₁ rises through zero with an ε₂ under 2, or under 5 if that zero is sharp. The strongest peak of energy loss can lie far higher. Over 8 eV ε₁ often grazes zero, so the plasmon can be many eV wide, and another zero could have counted. Its energy hasn't been tested against measurement."], "structure": {"cell": {"a": 3.918, "c": 9.936}, "sites": [["Y", "2g", 0, 0.5, 0.261], ["Ni", "1a", 0, 0, 0], ["Ni", "2g", 0, 0.5, 0.6211], ["Al", "1b", 0.5, 0.5, 0], ["Si", "1c", 0.5, 0.5, 0.5], ["Si", "1d", 0, 0, 0.5], ["Si", "2g", 0, 0.5, 0.8506]], "relaxed_in": "r²SCAN", "starting_structure": "a calculated one from the Alexandria database"}, "values": {"unscreened_plasma_energy_of_free_electrons_eV": 4.54, "least_unscreened_plasma_energy_over_polarisations_eV": 2.72, "polarisation_of_plasmon_and_onset": "across c", "lowest_plasmon_eV": 17.3, "interband_onset_eV": null, "reflectance_percent": {"450 nm": 46, "550 nm": 49, "633 nm": 46, "650 nm": 45}, "permittivity_at_633_nm": {"ε1": 7.5, "ε2": 17}, "dip_in_reflectance": {"wavelength_nm": 690, "reflectance_percent": 43}, "interband_ε2": {"0.5 eV": 51, "0.75 eV": 28, "1 eV": 21, "1.25 eV": 13, "1.5 eV": 14, "2 eV": 17, "3 eV": 14, "5 eV": 9.0}, "colour_CIELAB": {"L*": 75, "a*": -2, "b*": 2, "C*": 3}, "sunlight_absorbed_by_an_opaque_piece_percent": 46, "daylight_through_a_10_nm_film_percent": 25, "width_of_hyperbolic_range_eV": 0.0, "absorption_of_a_small_sphere_in_water_um2_per_um3": {"400 to 700 nm": 14, "700 to 1350 nm": 8.1}, "mean_interband_ε2_from_800_to_2500_nm": 22}, "ground_state": {"method": "r²SCAN", "program": "dft", "energy_above_hull_meV_per_atom": 14, "magnetic_order": "none"}, "notes_on_the_results": {"notes": ["The free electrons' plasma energy is 4.54 eV (5.2 across c and 2.7 along c). The plasmon is given for light polarised across c, where the crystal conducts best. That polarisation's ε₁ first rises through zero at 1.47 eV, but with an ε₂ of 12 that is too damped to count as a plasmon. The lowest zero that is sharp, or has little loss, is the plasmon at 17.30 eV.", "Up to 8 eV, the mean ε₂ of the transitions between bands has a local peak of 18 at 2.2 eV. For light polarised across c, the ε₂ of the transitions between bands is already over 1 at 0.3 eV, the lowest energy that is looked at, so no onset is given. A clear window, in which it stays under 1 just above the plasmon, is looked for only where the plasmon lies under 5 eV.", "At 633 nm, depending on the polarisation, it reflects 44% across c and 51% along c, a contrast of 8 points by the unrounded values.", "Between 0.5 and 5 eV, a small sphere of it in water absorbs with its most prominent peak at 1.37 eV, where its cross-section for each volume is 11 μm² per μm³ and ε is −2.8 + 12i for the polarisation that absorbs most. By 5 eV that cross-section has risen further, to 51. The sphere's plasmon needs ε₁ near −3.5 and a small ε₂.", "From 4.53 eV to 5.11 eV, ε₁ is negative for one polarisation and positive for another, and that is the widest of several such stretches. But to count as hyperbolic it has to be larger in size than ε₂ in both, and no such range is 0.05 eV wide. Within that stretch it comes nearest at 4.76 eV, where ε is −0.79 + 9.7i across c and 0.67 + 9.2i along c."]}, "run_times": {"this_property": ["r²SCAN single point with independent-particle optics (10 atoms, 384 k-points, 192-point k-mesh for the optics, 121 bands, k·p interpolation between the k-points): 71 s on 4 vCPUs (AMD EPYC)."]}}